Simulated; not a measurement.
{"formula": "(NH4)2CrCl5·H2O", "space_group": "Pnma", "property": "relaxed structure and formation energy", "method": {"name": "r²SCAN+U+rVV10 (U = 1 eV on Cr)", "program": "dft", "known_error": "On molecular and organic crystals with hydrogen in our tests, none with a Hubbard U, it put 14 formation energies 0.1 eV per atom below their measured enthalpies, and made volumes 5% too small, on average. Its competing phases and elements may have used any of our builds. Put on one zero, their energies agreed within 0.13 meV per atom in nine of ten, but about one magnetic run in fifty ended in another state."}, "notes": ["The hull is built from a list of measured and predicted phases of these elements, in the same method. Most of those were relaxed by a learned potential and then loosely by DFT, which in a few left the potential's cell as it was.", "The energies of the metals with a U, and of O₂, F₂ and Cl₂, each have a shift that is fitted to measured formation enthalpies.", "The formation energy leaves out zero-point energy, which matters with so much hydrogen, and in our tests those of compounds rich in N–H bonds lay 0.06 to 0.19 eV per atom below their measured enthalpies.", "A label such as H1 counts that element's sites, in the structure's order.", "In our tests on oxides, the gap in r²SCAN with a U missed measured ones by 0.5 eV on average, and was about as often too wide as too narrow.", "r²SCAN+U+rVV10 can choose the wrong magnetic order, or give one to a crystal that really has none."], "caution": "Some of these results are doubtful; see the notes after them.", "structure": {"cell": {"a": 13.514, "b": 9.789, "c": 6.838}, "sites": [["N", "8d", 0.1362, -0.0068, 0.1679], ["H", "8d", 0.0324, 0.6692, 0.5519], ["H", "8d", 0.0621, 0.5094, 0.2003], ["H", "8d", 0.1435, -0.0105, 0.0188], ["H", "8d", 0.1668, 0.0818, 0.2221], ["H", "8d", 0.1705, 0.5901, 0.2299], ["Cr", "4c", 0.1103, 0.25, 0.6954], ["O", "4c", 0.4887, 0.25, 0.9797], ["Cl", "4c", 0.0077, 0.25, 0.9719], ["Cl", "4c", 0.2169, 0.25, 0.4228], ["Cl", "4c", 0.2478, 0.25, 0.8998], ["Cl", "8d", 0.1052, 0.0085, 0.6848]], "relaxed_in": "r²SCAN+U+rVV10 (U = 1 eV on Cr)", "before_relaxation": {"source": "a calculated one from the Materials Project", "space_group": "Pnma", "cell": {"a": 14.048, "b": 9.916, "c": 7.223}, "sites": [["N", "8d", 0.141, 0.0005, 0.1633], ["H", "8d", 0.0306, 0.6685, 0.5394], ["H", "8d", 0.0685, 0.5183, 0.1697], ["H", "8d", 0.1551, 0.0636, 0.0531], ["H", "8d", 0.1634, 0.0476, 0.2836], ["H", "8d", 0.1767, 0.5894, 0.1467], ["Cr", "4c", 0.1119, 0.25, 0.6918], ["O", "4c", 0.4966, 0.25, 0.9829], ["Cl", "4c", 0.0082, 0.25, 0.9506], ["Cl", "4c", 0.2182, 0.25, 0.4341], ["Cl", "4c", 0.2438, 0.25, 0.8929], ["Cl", "8d", 0.1044, 0.0104, 0.6805]]}}, "values": {"formation_energy_eV_per_atom": -0.929, "energy_above_hull_meV_per_atom": 0, "band_gap_eV": 2.82, "density_g_per_cm3": 2.08, "volume_Å3_per_atom": 11.9, "magnetic_order": "antiferromagnetic", "kind_of_order_is_decided_in_this_method": true, "net_moment_μB_per_formula_unit": 0.0, "dimensions_of_bonding": 0, "is_polar": false, "nearest_neighbours_Å": {"H–O": 0.98, "N–H": 1.03, "Cr–O": 2.03, "H–Cl": 2.19, "Cr–Cl": 2.33}, "neighbours": {"N": "4 H at 1.03 Å", "H1": "1 O at 0.98 Å, facing 1 Cl at 2.19 Å (O–H···Cl 170°)", "H2 and H3": "1 N at 1.03 Å, facing 1 Cl at 2.35 to 2.39 Å (N–H···Cl 161 to 173°)", "H4 and H5": "1 N at 1.03 Å, facing 1 Cl at 2.24 to 2.25 Å (N–H···Cl 163 to 171°)", "Cr": "1 O at 2.03 Å and 5 Cl at 2.33 to 2.37 Å [CrOCl₅ octahedron]", "O": "2 H at 0.98 Å (108° apart) and 1 Cr at 2.03 Å", "Cl1": "1 Cr at 2.34 Å", "Cl2 and Cl3": "2 H at 2.24 to 2.25 Å (bonded to other atoms) and 1 Cr at 2.33 to 2.36 Å", "Cl4": "1 H at 2.19 Å (bonded to another atom) and 1 Cr at 2.37 Å"}, "lowest_mixture_of_other_formulas": [{"formula": "NH4Cl", "space_group": "P-43m", "share_of_atoms": 0.632, "formation_energy_eV_per_atom": -0.687, "structure_is_from": "the Materials Project"}, {"formula": "CrCl3·6H2O", "space_group": "R-3c", "share_of_atoms": 0.193, "formation_energy_eV_per_atom": -1.183, "structure_is_from": "the Materials Project"}, {"formula": "CrCl3", "space_group": "R-3", "share_of_atoms": 0.175, "formation_energy_eV_per_atom": -1.428, "structure_is_from": "the Materials Project"}], "energy_above_that_mixture_meV_per_atom": -16}, "notes_on_the_results": {"notes": ["DFT reaches this structure both by itself and after a learned potential has taken the relaxation's first steps. No distortion of lower symmetry was looked for, except any that an order of spins or orbitals brings, so the crystal may be unstable against one.", "The strongest bonds, judged by their lengths, form separate CrOH₂Cl₅ and NH₄ groups, and the shortest contact between those is H–Cl at 2.19 Å. That joins two of one kind of part, and not parts of different kinds. Between atoms other than H it is O–Cl at 3.16 Å.", "The formation energy is relative to N₂ molecules, H₂ molecules, Cr's fitted energy, O₂'s fitted energy and Cl₂'s fitted energy.", "No other structure of this formula was found to lie lower.", "Occupations of the d shells' natural orbitals, out of 1 for each spin, with U = 1 eV on Cr: Cr, majority 0.99 × 2, 0.98, 0.38, 0.33 and minority 0.26, 0.23, 0.09, 0.08, 0.07.", "Whether the band gap is direct is left open, since the calculated cell is nearly 2 copies of a smaller one, whose bands it folds together."]}, "run_times": {"relaxation_and_ground_state": ["The learned potential PET-OMat, first guess at the structure, which DFT may not use (76 atoms): 15 s on 4 vCPUs (Intel Xeon).", "r²SCAN+U+rVV10 single point, 17 runs: from 13 s to 53 s (both of those: 152 atoms, 4 k-points, spin-polarised, light settings) on 16 vCPUs, summing to 8.3 min.", "r²SCAN+U+rVV10 relaxation, 5 runs (76 atoms, spin-polarised): from 29 s (12 k-points, 2 steps) to 98 s (12 k-points, 15 steps) on 16 vCPUs (Intel Xeon), summing to 5.7 min.", "r²SCAN+U+rVV10 single point with band energies, 3 runs (76 atoms, 48 k-points, spin-polarised): from 60 s (bands at 8 k-points) to 4.1 min (bands at 56 k-points) on 16 vCPUs (Intel Xeon), summing to 7.6 min.", "Together these used 5.8 vCPU-hours."]}}